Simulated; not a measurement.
{"formula": "Co2MnSn", "space_group": "Fm-3m", "property": "surface energy and work function", "of": {"face": "(1 1 1)", "terminations": ["Co, with Sn at 0.86 Å beneath it as cut", "Mn, with Co at 0.86 Å beneath it as cut"]}, "method": {"name": "r²SCAN on a slab", "program": "dft", "known_error": "In our r²SCAN tests on four faces of Fe and Ni, work functions were 0.25 to 1.0 eV too low, and Fe's mean surface energy matched measurement; other magnets' are untested."}, "notes": ["The slab was started in the crystal's magnetic order, and no other was tried at the face.", "The surface stress is rough: in our test on one face of a metal, it went from 0.8 to 1.9 N/m with the mesh and the thickness.", "The moments are sizes, for each element's outermost atoms, however deep those lie. Each is within a sphere whose radius is about 0.4 of its atom's shortest bond, so a change in that bond at the face changes the value by that alone.", "The cut breaks 26.1 Co–Mn (2.58 Å), 19.6 Co–Co (2.98 Å), 19.6 Mn–Sn (2.98 Å) and 13.0 Co–Sn (2.58 Å) bonds per nm², for the two new faces together.", "The slab's two sides differ, so its energy and stress are their means, and any pair of numbers is in the order of the terminations.", "The slab is bare and stoichiometric. A learned potential (PET-OMat) chose its cut and starting positions, from which r²SCAN relaxed it, with its middle held. A reconstruction may have been missed, and no other thickness was tried.", "The values leave out spin–orbit coupling.", "The remaining notes are on the crystal's structure and ground state.", "A non-collinear magnetic order, of which none was calculated, may be lower.", "r²SCAN can give a metal moments that are too large, or that the real one lacks, and can choose the wrong order."], "values": {"mean_surface_energy_J_per_m2": 2.15, "work_function_eV": [3.93, 4.14], "mean_tensile_surface_stress_averaged_over_directions_N_per_m": -0.7, "outer_atoms_move_out_from_slab_middle_A": [{"Co": -0.16}, {"Mn": -0.04}], "moment_within_spheres_of_topmost_atoms_μB": [{"Co": 1.87, "Mn": 3.45}, {"Co": 1.43, "Mn": 3.91}], "their_moment_within_spheres_in_the_crystal_μB": [{"Co": 1.06, "Mn": 3.4}, {"Co": 1.06, "Mn": 3.4}]}, "structure": {"cell": {"a": 5.951}, "sites": [["Co", "8c", 0.25, 0.25, 0.25], ["Mn", "4a", 0, 0, 0], ["Sn", "4b", 0.5, 0.5, 0.5]], "relaxed_in": "r²SCAN", "starting_structure": "a measured one from the Crystallography Open Database", "slab": {"atoms": 12, "thickness_A": 10.3, "surface_cell": {"a": 4.21, "b": 4.21, "gamma": 120.0}}}, "ground_state": {"method": "r²SCAN", "program": "dft", "energy_above_hull_meV_per_atom": 0, "magnetic_order": "ferromagnetic"}, "notes_on_the_results": {"notes": ["Another cut of this face gives 1.97 J/m², as the mean of its two sides.", "Another cut of this face gives 2.2 J/m²."]}, "run_times": {"this_property": ["The learned potential PET-OMat, first guess at the structure, which DFT may not use (4 atoms): 10 s on 4 vCPUs (Intel Xeon).", "The learned potential PET-OMat, screening and relaxations of candidate slabs, 3 runs (at most 96 atoms): from 13 s (1 face) to 58 s (7 faces) on 16 vCPUs, summing to 1.7 min.", "r²SCAN relaxation in a fixed cell, 6 runs (spin-polarised, cell with vacuum): from 64 s (12 atoms, 81 k-points, 5 steps) to 17 min (32 atoms, 49 k-points, 6 steps) on 16 vCPUs, summing to 56 min.", "r²SCAN single point, 9 runs (spin-polarised): from 80 s (12 atoms, 169 k-points, cell with vacuum) to 9.2 min (32 atoms, 91 k-points, cell with vacuum) on 16 vCPUs, summing to 41 min.", "r²SCAN single point, 2 runs (4 atoms, spin-polarised): 2.6 min (3,211 k-points) and 5.8 min (4,030 k-points) on 4 vCPUs (AMD EPYC).", "Together these used 27 vCPU-hours.", "These runs were for 6 cuts of its faces together."]}}